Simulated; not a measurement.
{"formula": "ScTiCu4Ga2", "space_group": "P4/mmm", "property": "electric field gradients and quadrupole couplings", "method": {"name": "r²SCAN", "program": "dft", "known_error": "In our tests on 74 crystals, 83 quadrupole couplings of various elements lay typically 10% from the measured ones, and within 25% four times in five, though small ones can be far off."}, "notes": ["The gradients are for atoms at rest. Vzz is the tensor's principal value of largest size. A coupling is the size of eQVzz/h, for the isotope's tabulated quadrupole moment Q (Stone, IAEA, INDC(NDS)-0833, 2021). A site's number counts its element's sites in the structure's order."], "caution": "Some of these results are doubtful; see the notes after them.", "structure": {"cell": {"a": 4.274, "c": 6.045}, "sites": [["Sc", "1a", 0, 0, 0], ["Ti", "1d", 0.5, 0.5, 0.5], ["Cu", "4i", 0, 0.5, 0.262], ["Ga", "1b", 0, 0, 0.5], ["Ga", "1c", 0.5, 0.5, 0]], "relaxed_in": "r²SCAN", "starting_structure": "a calculated one from the Open Quantum Materials Database"}, "values": {"sites": {"Sc": {"Vzz_1e21_V_per_m2": -0.01}, "Ti": {"Vzz_1e21_V_per_m2": -0.06, "asymmetry": 0.0, "isotope": "49Ti", "quadrupole_coupling_size_MHz": 0.337, "highest_NQR_line_MHz": 0.072}, "Cu": {"Vzz_1e21_V_per_m2": 0.29, "asymmetry": 0.85, "Vzz_axis": "at right angles to c", "isotope": "63Cu", "quadrupole_coupling_size_MHz": 1.52, "highest_NQR_line_MHz": 0.847}, "Ga1": {"Vzz_1e21_V_per_m2": -0.5, "asymmetry": 0.0, "isotope": "69Ga", "quadrupole_coupling_size_MHz": 2.05, "highest_NQR_line_MHz": 1.03}, "Ga2": {"Vzz_1e21_V_per_m2": 0.49, "asymmetry": 0.0, "isotope": "69Ga", "quadrupole_coupling_size_MHz": 2.03, "highest_NQR_line_MHz": 1.01}}}, "ground_state": {"method": "r²SCAN", "program": "dft", "energy_above_hull_meV_per_atom": 10, "magnetic_order": "none"}, "notes_on_the_results": {"notes": ["At Cu, a coarser mesh of k-points changes the gradient by 12%.", "By Löwdin's projections, Cu's d orbitals hold 9.69 electrons, and dxy + dx²−y² − (dxz + dyz)/2 − dz² is +0.02, with z along the axis of Vzz. These counts move charge from anions to cations, so they compare only between sites with like neighbours, and to about 0.03 electron. A positive imbalance makes Vzz more positive, but uneven p orbitals, which aren't counted, often outweigh it.", "At Sc, Ti, Ga1 and Ga2, a coarser mesh of k-points may change the gradient by up to a quarter, or by 0.04 × 10²¹ V/m² where it is small.", "At Sc the asymmetry comes out as 0.00, and 45Sc's coupling and highest NQR line as 0.075 and 0.016 MHz. Only Vzz is given as a value, and it shows only that the gradient is near zero, since in a metal so small a one may be mostly the k-mesh's noise.", "Where the asymmetry is near 1, Vzz's sign and axis say little."]}, "run_times": {"this_property": ["r²SCAN single point with electric field gradients (8 atoms, 3,528 k-points): 11 s on 16 vCPUs (AMD EPYC).", "r²SCAN single point with electric field gradients (8 atoms, 1,694 k-points): 34 s on 4 vCPUs (AMD EPYC).", "r²SCAN single point (8 atoms, 768 k-points): 23 s on 4 vCPUs (AMD EPYC).", "Together these used 6.7 vCPU-minutes."]}}